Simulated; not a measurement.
{"step": "CCHCH2CCCHCHC* → CCH2CHC* + CCHCHC*", "face": "Ru(0001)", "about": "Part of a network of reactions for the thermal atomic layer deposition of Ru on itself. The slab was cut from the crystal at rev-vdW-DF2's lattice (a = 2.711, c = 4.276 Å), and is 6.4 Å thick, with its lowest 50% of atoms held. In rev-vdW-DF2's tests of this slab with Cl, CO and an adatom, a finer k-mesh than the energies' moved an energy of adsorption by up to 0.01 eV (0.5%), a wider cell (where the site was the same) by 0.01 eV (0.6%), and more held layers by 0.07 eV (3.3%), where the percentages are of those energies' mean size.", "method": "Plane-wave PAW DFT in our DFT code. rev-vdW-DF2 made the structures and vibrations, from starts that learned potentials proposed, and r²SCAN+rVV10, optB88-vdW and RPBE are single points on those structures. optB88-vdW is close kin to rev-vdW-DF2, so their agreement shows little, and RPBE has no dispersion, so it binds large fragments too weakly. A star marks what is adsorbed. Each fragment is alone in its cell on a clean face, where a film that grows is crowded and rough. Energies are electronic, with no zero-point energy unless they say so. The slab is Ru64, with its lowest 32 atoms held, in a cell of 1.02 nm² by 22.5 Å, with a dipole correction. Its k-mesh is 2×2 shifted for structures and 3×3 shifted for energies, which are extrapolated from a Gaussian smearing of 0.2 eV. Each energy had a search for lower electronic states. rev-vdW-DF2's also tested for a magnet, and the other methods have spin only where it found one. Wavenumbers are with the slab held still, so by the reduced mass the stretch of a bond to one of its atoms is too low, by up to about half where that atom is much the lighter. Reactants and products are each at their lowest found, and apart, from runs that aren't among those timed here. Atoms count as bonded within 1.22 times the sum of their covalent radii plus 0.1 Å, and hollows of different stacking aren't told apart.", "search": "The learned potential PET-MAD began 18 scans and 40 guesses with the bonds half made, and refined the lowest, which it also tried at 24 other places. Another learned potential climbed from 32 copies of the lowest tops. DFT tried 3 of the lowest paths, and a lower one may exist. Moves between sites and conformers are taken to be faster than the step. One calculator jumped between all these structures, which is the likely cause of any warning on its trajectory's energy.", "known_errors": ["Against 15 barriers of small molecules on Ru, Rh, Ir and NiAl, derived from measurements (three are those of functionals that match molecular beams, one of them RPBE), the mean absolute error was 0.41 eV (46% of the mean size) in rev-vdW-DF2, 0.50 (55%) in r²SCAN+rVV10, 0.35 (39%) in optB88-vdW and 0.16 (18%) in RPBE. On average rev-vdW-DF2 put the 7 from the gas 0.56 eV (77%) too low, the 5 splittings on the surface 0.29 eV (31%) too low and the 3 recombinations 0.28 eV (22%) too high. In rev-vdW-DF2, 29 differences between them of over 0.2 eV (0.87 on average) were 58% off, and 86% had the right sign. So rev-vdW-DF2 missed our pass mark (0.2 eV and 25%, with differences under 50% off and 85% right in sign). RPBE met it. Trends between faces are barely tested. No measured case had a halogen, a precursor or a large ligand, or was on Mo or a silicide.", "A random 162 steps were searched again on PET-MAD alone, about three times as hard and from another seed. In rev-vdW-DF2 its top was over 0.1 eV lower (about 14% of a typical barrier) in 24, and that much higher in 11. Only 10 of the lower ones were converged saddles that lead to the products, and those were at most 0.5 eV lower.", "As a test of the program alone, VASP made r²SCAN+rVV10 single points on the same structures for 1099 steps of smaller fragments without spin. Its barriers differed from our DFT code's by a mean 0.004 eV (0.6% of their mean size), and by at most 0.03."], "outcome": "The top is a saddle that was converged on DFT's forces, with a negative curvature along its mode. DFT relaxations from its two sides gave the structures before and after it. Those could stop at 0.05 eV/Å, so either may be a shelf and no true minimum.", "top_above_the_reactants_eV": {"rev-vdW-DF2": 0.86, "r²SCAN+rVV10": 0.9, "optB88-vdW": 0.92, "RPBE": 0.88, "range": "0.06 eV, 7% of their mean size (0.06 eV without RPBE)"}, "reaction_energy_eV": {"rev-vdW-DF2": -0.5, "r²SCAN+rVV10": -0.59, "optB88-vdW": -0.45, "RPBE": -0.54, "range": "0.14 eV, 27% of their mean size (0.14 eV without RPBE)", "signs": "agree"}, "rates": {"about": "By transition-state theory, at kT/h over the highest in free energy of the top and the two sides, with no tunnelling, diffusion or count of equivalent paths. Where two fragments meet, a constant is per site, and is to be multiplied by both coverages. The adsorbate's atoms vibrate harmonically on a rigid slab, with imaginary modes and those under 50 cm⁻¹ raised to that, which understates the entropy of what is loosely bound.", "°C": [200, 300, 400], "forward": {"rev-vdW-DF2_zero_point_change_to_the_top_eV": -0.09, "rev-vdW-DF2_prefactor_over_the_top_at_300_°C_per_s": "8.1e+12", "log10_rate_constant_per_s": {"rev-vdW-DF2": [4.6, 6.1, 7.2], "r²SCAN+rVV10": [4.2, 5.8, 6.9], "optB88-vdW": [4.1, 5.7, 6.8], "RPBE": [4.4, 5.9, 7.0], "range": [0.5, 0.4, 0.4], "range_without_RPBE": [0.5, 0.4, 0.4]}}, "backward": {"rev-vdW-DF2_zero_point_change_to_the_top_eV": -0.02, "rev-vdW-DF2_prefactor_over_the_top_at_300_°C_per_s": "8.5e+12", "log10_rate_constant_per_s": {"rev-vdW-DF2": [-1.4, 1.1, 2.9], "r²SCAN+rVV10": [-2.7, 0.0, 2.0], "optB88-vdW": [-1.4, 1.2, 2.9], "RPBE": [-2.1, 0.6, 2.5], "range": [1.3, 1.2, 0.9], "range_without_RPBE": [1.3, 1.2, 0.9]}}}, "in_rev-vdW-DF2": {"apart": {"CCHCH2CCCHCHC*": "C to 3 Ru (×2); C to 1 Ru (×2); C to 2 Ru (×2)", "CCH2CHC*": "C to 3 Ru (×2); C to 1 Ru", "CCHCHC*": "C to 3 Ru (×2); C to 1 Ru (×2)"}, "along_the_path": {"before": {"eV_against_the_top_on_the_structures_mesh": -0.82, "parting_C6–C7_Å": 1.41, "bonded": "C to 3 Ru (×2); C to 1 Ru (×3); C to 2 Ru (×2)"}, "top": {"eV_against_the_top_on_the_structures_mesh": 0.0, "parting_C6–C7_Å": 1.9, "bonded": "C to 3 Ru (×3); C to 1 Ru (×3); C to 2 Ru"}, "after": {"eV_against_the_top_on_the_structures_mesh": -1.24, "parting_C6–C7_Å": 2.78, "bonded": "C to 3 Ru (×4); C to 1 Ru (×3)"}}, "at_the_top": {"bonds_to_the_slab_Å": {"C1–Ru(s)": [1.99, 2.0, 2.11], "C2–Ru(s)": [2.35], "C4–Ru(s)": [2.35], "C6–Ru(s)": [2.05, 2.08, 2.25], "C7–Ru(s)": [2.0, 2.0], "C11–Ru(s)": [2.24], "C13–Ru(s)": [2.01, 2.05, 2.08]}, "own_bonds_Å": {"C1–C2": 1.42, "C2–C4": 1.47, "C4–C6": 1.42, "C6–C7": 1.9, "C7–C8": 1.51, "C8–C11": 1.54, "C11–C13": 1.42}, "bader_charge_e": -1.66, "bader_charges_e": {"C1": -0.47, "C2": -0.07, "C4": -0.04, "C6": -0.44, "C7": -0.35, "C8": 0.06, "C11": -0.1, "C13": -0.47}, "work_function_eV": {"clean": 5.3, "with_it": 4.52}, "d_band_centre_of_the_bonded_atoms_when_clean_eV": -1.46, "largest_move_of_a_slab_atom_Å": 0.25, "wavenumbers_cm-1": "536i 157 198 213 281 297 362 374 384 422 449 459 480 516 528 549 562 729 751 777 818 861 918 967 1036 1127 1138 1183 1188 1197 1279 1304 1349 1395 2908 2954 3016 3031 3045", "structure_Å": "C1 0.00 0.00 1.35; C2 -1.13 -0.02 2.21; H3 -1.29 -0.80 2.97; C4 -1.95 1.20 2.25; H5 -2.76 1.27 2.98; C6 -1.55 2.32 1.46; C7 -2.66 3.85 1.48; C8 -2.90 4.71 2.70; H9 -2.05 4.64 3.41; H10 -3.81 4.39 3.24; C11 -3.02 6.17 2.21; H12 -2.38 6.88 2.76; C13 -4.03 6.71 1.38; Ru(s) -1.39 -0.92 0.06; Ru(s) 0.05 1.54 0.09; Ru(s) -4.03 8.46 0.25; Ru(s) -2.77 1.39 0.05; Ru(s) -1.25 3.79 0.07; Ru(s) -4.07 3.70 0.07; Ru(s) -2.61 6.15 0.01; Ru(s) -5.43 6.06 0.09"}}, "run_times": ["a search for a fragment's poses with the learned potential PET-MAD (77 atoms): 911 s on 16 vCPUs (Intel Xeon).", "a search for a step's saddles with the learned potential PET-MAD (77 atoms): 376 s on 16 vCPUs (Intel Xeon).", "rev-vdW-DF2 search for a saddle and its ends in our DFT code, with the learned potential PET-MAD choosing the steps (77 atoms): 790 s on 16 vCPUs (Intel Xeon).", "rev-vdW-DF2 relaxation of a slab in our DFT code (64 atoms): 29 s on 16 vCPUs (AMD EPYC).", "rev-vdW-DF2 single point on a slab in our DFT code, with a search for lower electronic states, 3 runs (64 to 77 atoms): 16 to 326 s each on 16 vCPUs (AMD EPYC, Intel Xeon).", "r²SCAN+rVV10 single point on a slab in our DFT code, with a search for lower electronic states, 2 runs (64 to 77 atoms): 130 to 425 s each on 16 vCPUs (AMD EPYC, Intel Xeon).", "optB88-vdW single point on a slab in our DFT code, with a search for lower electronic states, 2 runs (64 to 77 atoms): 32 to 73 s each on 16 vCPUs (AMD EPYC).", "RPBE single point on a slab in our DFT code, with a search for lower electronic states, 2 runs (64 to 77 atoms): 24 to 41 s each on 16 vCPUs (AMD EPYC).", "searches for saddles and their ends with a learned potential, and not DFT (77 atoms): 8 s on one shared H100.", "rev-vdW-DF2 force constants of an adsorbate by finite differences in our DFT code, 3 runs (77 atoms): 353 to 409 s each on 16 vCPUs (AMD EPYC, Intel Xeon)."]}